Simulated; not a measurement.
{"material": "amorphous SiO₂/largely crystalline HfO₂ with an oxide layer of 75% Eu and 25% Pr", "family": "dipole layers between amorphous silica and largely crystalline hafnia", "design": {"dopant": "Eu", "codopant": "Pr", "share": 25}, "added_cations_1e14_per_cm2": {"Eu": 5.44, "Pr": 1.81}, "method": "Learned potentials made this structure. NEP89 quenched the two films, and PET-MAD relaxed them, and then, with every mass set to 25 u, melted the middle of the stack at 5000 K, held it at 3200 K for 4.5 ps, cooled it to 1400 K in 9 ps and then to 100 K, and relaxed it. r²SCAN in VASP at 420 eV (PAW, Γ point, dipole correction) then relaxed it for up to 12 steps, towards 0.12 eV/Å. Atoms tagged 0 stayed where the potentials put them, and those tagged 2 moved as one body. A threshold shift is the vacuum step of a blank, which is the same stack with a layer of HfO₂, less this stack's. The learned potential is poor for open 4f shells, so it melted Y in place of Eu, and only the DFT relaxation tells the two apart. There Eu is trivalent, with its 4f electrons held in the core, so their levels are left out of the gap. The learned potential is poor for open 4f shells, so it melted La in place of Pr, and only the DFT relaxation tells the two apart. There Pr is trivalent, with its 4f electrons held in the core, so their levels are left out of the gap. Our DFT code has no PAW file of Eu, Gd or Yb with 4f in the core, so VASP calculated these cells. The undoped ones are our DFT code's.", "check_against_measurements": "This method missed its check: for six elements, differences between mean shifts were 0.32 V off, where 0.25 was allowed and predicting no change gives 0.44. That supports a large change's direction, and not its size. The other quantities are unchecked. No measured shift was compared for Eu. No measured shift was compared for Pr.", "limits": "There is no silicon channel, gate metal or fixed charge, and the layer was put at the interface by hand. The potentials have no explicit long-range electrostatics. PET-MAD's energies favour large dipoles more than r²SCAN's do, so it probably exaggerates differences between layers. The slab's free faces can set its gap. The melt's height is fixed by an assumed volume for each oxide, which the added thickness mostly repeats.", "note": "This is one small glass. Its step scatters from glass to glass by 0.6 to 1.2 V, depending on the layer, so only the mean of many is a prediction. A state's shares are of its weight inside VASP's PAW spheres, and another division would give other shares.", "caution": "Some of these results are doubtful; see the notes after them.", "zero_of_the_shifts": "The blank only adds HfO₂ to HfO₂, which should shift nothing, yet its vacuum step lies 0.26 ± 0.05 V from that of the stack with no layer, for an unknown cause. So the zero of these shifts is unsure by about that much, and those from the blank were mostly more negative than the measured ones.", "threshold_shift_of_all_cells_V": {"mean": -0.383, "standard_error": 0.066, "cells": 128, "mean_from_the_stack_with_no_layer": -0.118}, "r2SCAN": {"vacuum_step_hafnia_less_silica_eV": -1.719, "slab_gap_eV": 3.908, "highest_filled_state_shares": {"O": 0.86, "Si": 0.0, "Hf": 0.02, "Eu": 0.12, "Pr": 0.0}, "lowest_empty_state_shares": {"O": 0.15, "Si": 0.0, "Hf": 0.85, "Eu": 0.0, "Pr": 0.0}, "threshold_shift_V": 0.148, "largest_force_left_eV_per_angstrom": 0.094, "dopants": {"Eu": {"effective_coordination_number": 5.52, "oxygen_bond_angstrom": 2.318, "share_of_its_oxygens_on_Si": 0.5, "share_of_its_oxygens_on_Hf": 0.66}, "Pr": {"effective_coordination_number": 6.45, "oxygen_bond_angstrom": 2.448, "share_of_its_oxygens_on_Si": 0.07, "share_of_its_oxygens_on_Hf": 0.93}}, "Si_O_Si_bridges": 41, "oxygens_on_one_Si": 15, "O_O_bonds": 0}, "structure_from_the_learned_potentials": {"cell_angstrom": [10.5, 10.5, 29.0], "elements": "O Si Si O O Si Si O O Si O O O O O O Si Si O O O O O Si O O O O O Si O O Si Si Si O O O O O Si O Si O O Si O Si O O O O O O Si Si Si O Si O Si O O O O O Si Si Si O O O O O O O Hf O O Hf Hf O Hf O Hf O O Hf O O O Hf O O Hf O Hf O O Hf O O O O Hf O O O Hf Hf O O O Hf O Hf O Hf O O O Hf O Hf O Hf O O O Hf O O Hf O O Hf O Hf O O O Hf O O O O O Eu O O Pr Eu Eu O Pr Eu O Eu O O Eu O O O", "tags": "01110110100100100000110011110000010110001101001101000110001101001101100012212112121121211212222111121122221221122221211121122112121112212211212211111111111111111111", "positions_angstrom": [[3.617, 1.126, 7.269], [2.865, 6.644, 14.028], [7.843, 9.277, 13.375], [2.072, 8.122, 17.858], [2.63, 7.328, 5.443], [9.875, 4.161, 11.727], [3.464, 1.625, 11.357], [6.095, 4.151, 5.68], [8.732, 3.298, 10.996], [1.507, 3.139, 6.065], [9.418, 0.23, 5.896], [2.184, 8.28, 9.972], [2.141, 4.634, 5.826], [0.182, 6.115, 5.888], [6.121, 3.113, 10.112], [10.441, 2.784, 5.733], [6.279, 2.517, 5.87], [1.749, 6.162, 6.219], [7.219, 9.412, 6.748], [8.988, 1.961, 7.819], [4.585, 9.218, 13.485], [9.108, 2.67, 15.248], [2.459, 2.173, 5.169], [8.832, 9.543, 6.849], [7.805, 1.123, 10.104], [4.79, 8.444, 10.99], [8.218, 6.355, 10.829], [1.897, 7.139, 12.572], [9.32, 8.074, 6.453], [2.61, 7.685, 8.538], [4.846, 8.746, 6.21], [6.202, 2.205, 7.469], [6.778, 5.261, 6.67], [8.07, 6.261, 12.445], [9.443, 6.507, 6.824], [10.393, 1.077, 10.077], [6.812, 9.655, 12.198], [1.699, 2.822, 7.66], [9.465, 6.393, 8.456], [7.808, 2.2, 5.418], [1.372, 8.103, 11.354], [5.579, 6.018, 10.528], [3.26, 8.761, 5.986], [10.427, 7.604, 10.76], [5.09, 1.649, 5.153], [9.194, 1.832, 6.195], [2.947, 1.656, 9.798], [5.163, 9.601, 12.069], [9.324, 9.931, 8.348], [0.006, 5.07, 10.549], [3.969, 6.852, 8.852], [2.619, 8.9, 7.464], [6.53, 4.688, 8.17], [1.042, 9.416, 12.197], [7.357, 2.435, 10.974], [3.077, 2.262, 8.296], [6.088, 8.315, 7.116], [6.265, 6.781, 6.625], [9.668, 6.382, 10.048], [2.309, 1.41, 12.456], [3.602, 1.123, 5.638], [3.918, 3.147, 11.784], [8.343, 5.433, 6.326], [1.749, 6.509, 7.826], [6.734, 5.545, 13.025], [9.215, 10.107, 13.348], [5.746, 3.326, 8.547], [9.158, 0.91, 9.097], [5.153, 7.409, 9.816], [5.972, 8.356, 8.748], [3.092, 10.142, 5.136], [4.138, 3.494, 8.397], [1.708, 2.651, 15.477], [0.26, 7.843, 21.841], [0.309, 9.594, 23.795], [4.366, 9.295, 19.423], [1.675, 9.592, 22.321], [4.285, 6.534, 19.64], [9.846, 3.019, 19.878], [6.923, 2.586, 22.339], [8.854, 7.903, 20.002], [5.512, 0.841, 21.851], [0.372, 4.596, 19.361], [1.818, 9.578, 20.275], [9.515, 4.337, 23.431], [9.505, 9.695, 19.472], [8.367, 9.59, 23.861], [2.735, 7.851, 19.641], [1.868, 5.486, 14.577], [8.035, 4.336, 22.052], [9.552, 1.354, 17.788], [6.923, 6.087, 22.339], [3.11, 9.591, 23.855], [8.369, 6.09, 23.861], [1.674, 2.592, 22.318], [7.265, 1.774, 19.853], [5.869, 7.69, 19.226], [5.298, 3.718, 15.132], [9.84, 6.396, 19.106], [6.927, 9.588, 22.334], [6.956, 9.322, 20.208], [5.517, 7.305, 17.268], [5.553, 2.586, 23.811], [5.508, 4.335, 21.853], [1.673, 6.093, 22.32], [2.789, 7.843, 22.037], [7.164, 6.488, 20.208], [8.038, 7.838, 22.047], [9.513, 7.839, 23.431], [8.852, 6.24, 17.164], [9.894, 4.473, 17.4], [5.509, 7.832, 21.852], [8.368, 2.586, 23.864], [9.516, 0.839, 23.43], [5.554, 6.084, 23.811], [5.303, 5.48, 16.268], [0.258, 4.341, 21.839], [5.893, 0.404, 19.305], [7.345, 5.354, 16.108], [4.309, 6.702, 14.975], [0.311, 2.592, 23.796], [5.205, 4.703, 11.909], [4.582, 4.356, 17.702], [4.256, 4.34, 23.433], [5.553, 9.588, 23.802], [2.631, 0.831, 19.636], [1.813, 5.988, 20.195], [2.792, 0.84, 22.035], [6.476, 10.43, 17.544], [4.257, 7.839, 23.433], [2.276, 8.111, 14.906], [9.615, 7.473, 15.935], [9.177, 1.232, 19.796], [2.788, 4.344, 22.037], [0.309, 6.09, 23.797], [10.484, 2.72, 16.586], [0.263, 0.846, 21.839], [4.258, 0.839, 23.431], [1.859, 3.985, 18.226], [2.031, 2.58, 20.295], [8.04, 0.838, 22.044], [2.055, 9.541, 16.494], [3.111, 2.591, 23.848], [3.111, 6.093, 23.852], [7.218, 9.291, 14.871], [9.193, 5.131, 12.908], [3.782, 10.442, 16.088], [0.209, 0.898, 12.138], [3.751, 5.516, 12.901], [0.326, 9.942, 15.656], [3.698, 2.301, 16.644], [5.135, 8.844, 15.504], [0.212, 8.317, 14.127], [0.394, 3.222, 12.495], [8.69, 9.803, 16.824], [2.288, 3.662, 13.505], [4.335, 1.709, 19.029], [3.573, 4.382, 19.633], [8.407, 7.684, 13.148], [1.926, 0.752, 17.822], [7.42, 3.702, 14.422], [7.935, 7.835, 18.155], [6.763, 2.736, 12.464], [4.667, 0.541, 11.471]]}, "structure_after_r2SCAN": {"cell_angstrom": [10.5, 10.5, 29.0], "elements": "O Si Si O O Si Si O O Si O O O O O O Si Si O O O O O Si O O O O O Si O O Si Si Si O O O O O Si O Si O O Si O Si O O O O O O Si Si Si O Si O Si O O O O O Si Si Si O O O O O O O Hf O O Hf Hf O Hf O Hf O O Hf O O O Hf O O Hf O Hf O O Hf O O O O Hf O O O Hf Hf O O O Hf O Hf O Hf O O O Hf O Hf O Hf O O O Hf O O Hf O O Hf O Hf O O O Hf O O O O O Eu O O Pr Eu Eu O Pr Eu O Eu O O Eu O O O", "tags": "01110110100100100000110011110000010110001101001101000110001101001101100012212112121121211212222111121122221221122221211121122112121112212211212211111111111111111111", "positions_angstrom": [[3.617, 1.126, 7.269], [2.842, 6.536, 13.871], [7.717, 9.026, 13.227], [2.051, 7.881, 17.585], [2.63, 7.328, 5.443], [9.879, 4.045, 11.646], [3.43, 1.515, 11.283], [6.095, 4.151, 5.68], [8.621, 3.224, 11.06], [1.507, 3.139, 6.065], [9.418, 0.23, 5.896], [2.098, 8.299, 9.911], [2.141, 4.634, 5.826], [0.182, 6.115, 5.888], [6.134, 3.092, 10.124], [10.441, 2.784, 5.733], [6.279, 2.517, 5.87], [1.749, 6.162, 6.219], [7.219, 9.412, 6.748], [8.988, 1.961, 7.819], [4.518, 9.278, 13.436], [9.077, 2.149, 14.897], [2.459, 2.173, 5.169], [8.832, 9.543, 6.849], [7.751, 1.024, 9.951], [4.638, 8.376, 10.97], [8.186, 6.198, 10.756], [1.935, 7.04, 12.433], [9.32, 8.074, 6.453], [2.61, 7.685, 8.538], [4.846, 8.746, 6.21], [6.202, 2.205, 7.469], [6.778, 5.261, 6.67], [7.986, 5.979, 12.35], [9.443, 6.507, 6.824], [10.329, 1.075, 10.14], [6.731, 9.472, 12.044], [1.699, 2.822, 7.66], [9.465, 6.393, 8.456], [7.808, 2.2, 5.418], [1.36, 8.063, 11.304], [5.632, 6.042, 10.477], [3.26, 8.761, 5.986], [10.388, 7.485, 10.836], [5.09, 1.649, 5.153], [9.194, 1.832, 6.195], [2.888, 1.609, 9.751], [5.088, 9.552, 11.996], [9.324, 9.931, 8.348], [-0.027, 4.937, 10.433], [3.969, 6.852, 8.852], [2.619, 8.9, 7.464], [6.53, 4.688, 8.17], [1.08, 9.34, 12.189], [7.33, 2.235, 10.926], [3.077, 2.262, 8.296], [6.088, 8.315, 7.116], [6.265, 6.781, 6.625], [9.654, 6.29, 10.034], [2.319, 1.277, 12.408], [3.602, 1.123, 5.638], [3.93, 3.031, 11.685], [8.343, 5.433, 6.326], [1.749, 6.509, 7.826], [6.733, 5.036, 12.823], [9.163, 9.683, 13.138], [5.746, 3.326, 8.547], [9.165, 0.892, 9.08], [5.148, 7.419, 9.797], [5.972, 8.356, 8.748], [3.092, 10.142, 5.136], [4.138, 3.494, 8.397], [1.539, 2.314, 15.258], [0.198, 7.429, 21.519], [0.247, 9.18, 23.473], [4.315, 8.871, 19.204], [1.612, 9.178, 21.998], [4.253, 6.189, 19.375], [9.853, 2.462, 19.484], [6.861, 2.172, 22.017], [8.846, 7.394, 19.727], [5.45, 0.426, 21.528], [0.438, 4.058, 19.057], [1.76, 9.195, 19.971], [9.453, 3.923, 23.109], [9.417, 9.22, 19.212], [8.305, 9.176, 23.539], [2.692, 7.473, 19.348], [1.787, 5.425, 14.42], [7.973, 3.922, 21.73], [9.153, 0.848, 17.486], [6.861, 5.673, 22.017], [3.048, 9.176, 23.533], [8.307, 5.676, 23.539], [1.612, 2.178, 21.996], [7.087, 1.407, 19.607], [5.842, 7.328, 18.992], [4.938, 3.473, 14.859], [9.806, 5.842, 18.867], [6.864, 9.174, 22.012], [6.893, 8.962, 19.932], [5.481, 6.96, 17.065], [5.491, 2.172, 23.489], [5.446, 3.921, 21.53], [1.611, 5.678, 21.998], [2.727, 7.429, 21.714], [7.108, 6.062, 19.946], [7.976, 7.424, 21.725], [9.451, 7.425, 23.108], [8.841, 5.697, 16.949], [9.914, 3.918, 17.133], [5.447, 7.417, 21.53], [8.306, 2.172, 23.542], [9.453, 0.425, 23.108], [5.492, 5.67, 23.489], [5.252, 5.216, 16.029], [0.196, 3.927, 21.517], [5.71, 0.007, 19.079], [7.259, 4.915, 15.923], [4.279, 6.548, 14.799], [0.248, 2.178, 23.474], [5.092, 4.655, 11.702], [4.675, 4.059, 17.479], [4.194, 3.926, 23.111], [5.491, 9.174, 23.48], [2.39, 0.508, 19.314], [1.781, 5.592, 19.891], [2.73, 0.426, 21.712], [6.307, 9.903, 17.361], [4.195, 7.425, 23.111], [2.257, 7.991, 14.742], [9.553, 7.001, 15.773], [8.982, 0.767, 19.472], [2.726, 3.93, 21.715], [0.247, 5.676, 23.475], [10.339, 2.105, 16.332], [0.201, 0.432, 21.517], [4.196, 0.425, 23.109], [1.998, 3.618, 17.928], [1.876, 2.26, 19.999], [7.978, 0.424, 21.722], [1.896, 9.315, 16.251], [3.049, 2.177, 23.525], [3.049, 5.679, 23.53], [7.132, 9.158, 14.736], [9.274, 5.073, 12.824], [3.596, 10.304, 16.081], [0.12, 0.792, 12.254], [3.712, 5.45, 12.73], [0.125, 9.633, 15.472], [3.484, 2.166, 16.502], [5.035, 8.716, 15.471], [0.082, 7.896, 13.93], [0.439, 3.136, 12.377], [8.556, 9.247, 16.648], [2.345, 3.509, 13.453], [4.141, 1.298, 18.771], [3.698, 4.025, 19.448], [8.062, 7.38, 13.125], [1.514, 0.572, 17.582], [7.21, 3.141, 14.279], [7.914, 7.304, 17.924], [6.809, 2.06, 12.423], [4.65, 0.46, 11.311]]}, "notes_on_the_results": {"known_limit": "Where our DFT code holds a lanthanide's 4f shell in the core, it uses pslibrary's PAW files with an added f projector. That projector was set by agreement with VASP, so a repeat in VASP isn't wholly independent. "}, "run_times": ["melt and quench of 2 cells with the learned potential PET-MAD, 64 runs (164 atoms): 2,054 to 5,279 s each on 4 vCPUs (AMD EPYC, Intel Xeon).", "r²SCAN relaxation in VASP, 128 runs (164 atoms): 1,186 to 5,922 s each on 16 vCPUs (AMD EPYC, Intel Xeon).", "HSE06 single point in VASP, 4 runs (164 atoms): 1,214 to 2,394 s each on 16 vCPUs (AMD EPYC)."]}